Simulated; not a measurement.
{"formula": "RuSbAs", "space_group": "Pmn2_1", "property": "surface energy and band edges", "of": {"face": "(0 1 0)", "termination": "As, with Ru at 0.80 Å beneath it as cut"}, "method": {"name": "r²SCAN on a slab, with HSE06 for the band edges that are marked so", "program": "dft", "known_error": "In our tests on ten faces, ionisation energies were on average 0.4 eV off in HSE06 and 0.8 in r²SCAN, and up to 1.1 and 1.7 too low (MgO), and seven faces' affinities 0.3 and 0.4 eV off on average, and up to 0.9 and 1.2; the surface energy is untested."}, "notes": ["The band edges are the crystal's own, and leave out the face's states in the gap.", "The cut breaks 11.3 Ru–As (2.47 Å) bonds per nm², for the two new faces together.", "The slab is bare and stoichiometric. A learned potential (PET-OMat) chose its cut and starting positions, from which r²SCAN relaxed it, with its middle held. A reconstruction may have been missed.", "The values leave out spin–orbit coupling."], "caution": "The crystal's structure or ground state is in some doubt; see the notes after the results.", "values": {"surface_energy_J_per_m2": 1.27, "ionisation_energy_eV": 5.31, "electron_affinity_eV": 5.13, "ionisation_energy_hse06_eV": 5.59, "electron_affinity_hse06_eV": 4.94, "filled_surface_states_above_valence_top_eV": 0.19, "tensile_surface_stress_averaged_over_directions_N_per_m": -0.4, "outer_atoms_move_out_from_slab_middle_A": {"As": 0.01}}, "structure": {"cell": {"a": 3.114, "b": 6.466, "c": 5.705}, "sites": [["Ru", "2a", 0, 0.2333, 0], ["Sb", "2a", 0, 0.616, 0.1622], ["As", "2a", 0, 0.8903, 0.8082]], "relaxed_in": "r²SCAN", "starting_structure": "a calculated one from the Open Quantum Materials Database", "slab": {"atoms": 18, "thickness_A": 19.4, "surface_cell": {"a": 3.11, "b": 5.71, "gamma": 90.0}}}, "ground_state": {"method": "r²SCAN", "program": "dft", "energy_above_hull_meV_per_atom": 27, "magnetic_order": "none"}, "notes_on_the_results": {"notes": ["The band edges in HSE06 rest on its gap for the crystal, of 0.64 eV. In our tests on eight semiconductors of Ru or Ir, HSE06's gaps were 0.3 eV wider than measured on average, and r²SCAN's were the nearer in six.", "Another cut of this face gives 1.21 J/m².", "The remaining notes are on the crystal's structure and ground state.", "In r²SCAN, a gap as narrow as this crystal's is often half the real one, or less."]}, "run_times": {"this_property": ["The learned potential PET-OMat, first guess at the structure, which DFT may not use (6 atoms): 10 s on 4 vCPUs (Intel Xeon).", "The learned potential PET-OMat, screening and relaxations of candidate slabs, 4 runs (at most 128 atoms): from 20 s (1 face) to 2.3 min (14 faces) on 16 vCPUs (Intel Xeon), summing to 4.0 min.", "r²SCAN relaxation in a fixed cell, 2 runs (12 atoms, 32 k-points, cell with vacuum): 37 s (5 steps) and 42 s (7 steps) on 4 vCPUs (Intel Xeon).", "r²SCAN relaxation in a fixed cell, 15 runs (cell with vacuum): from 19 s (18 atoms, 32 k-points, 6 steps) to 8.4 min (72 atoms, 36 k-points, 7 steps) on 16 vCPUs (Intel Xeon), summing to 36 min.", "r²SCAN single point, 22 runs: from 20 s (6 atoms, 1,890 k-points) to 9.6 min (84 atoms, 45 k-points, cell with vacuum) on 16 vCPUs, summing to 50 min.", "r²SCAN single point, 8 runs: from 15 s (12 atoms, 18 k-points, cell with vacuum) to 60 s (24 atoms, 21 k-points, cell with vacuum) on 4 vCPUs (Intel Xeon), summing to 4.0 min.", "r²SCAN single point with band energies, 3 runs (cell with vacuum): from 33 s (18 atoms, 45 k-points, bands at 37 k-points) to 4.3 min (42 atoms, 90 k-points, bands at 22 k-points) on 16 vCPUs (Intel Xeon), summing to 5.8 min.", "r²SCAN single point with band energies, 2 runs (6 atoms, bands at 1 k-point): 15 s (180 k-points) and 16 s (225 k-points) on 4 vCPUs (Intel Xeon).", "HSE06 single point with band energies, 2 runs (6 atoms, 180 k-points): 27 s (bands at 6 k-points) and 53 s (bands at 13 k-points) on 16 vCPUs (Intel Xeon).", "HSE06 single point, 6 runs (cell with vacuum): from 37 s (12 atoms, 18 k-points) to 20 min (60 atoms, 8 k-points) on 16 vCPUs, summing to 33 min.", "Together these used 35 vCPU-hours.", "These runs were for 6 cuts of its faces together."]}}